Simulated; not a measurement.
{"formula": "Rb3U2PuO9", "space_group": "P3m1", "property": "relaxed structure and formation energy", "method": {"name": "r²SCAN+U (U = 1 eV on uranium and 1 eV on Pu)", "program": "dft", "known_error": "On 18 oxides and halides of Np and Pu in our tests, each left out of the fit of its elements' energies, it missed measured formation enthalpies by 0.04 eV per atom on average, but, partly against estimated enthalpies, it put some halides 0.05 to 0.27 too low."}, "notes": ["A learned potential took the relaxation's first steps, and DFT finished it. No distortion of lower symmetry was looked for, except any that an order of spins or orbitals brings, so the crystal may be unstable against one.", "The values with spin–orbit coupling rest on a further run, with no atom moved and the spins started along c. All the others leave it out.", "The hull is built from a list of measured and predicted phases of these elements, in the same method. Most of those were relaxed by a learned potential and then loosely by DFT, which in a few left the potential's cell as it was.", "The energies of the metals with a U, and of O₂, F₂ and Cl₂, each have a shift that is fitted to measured formation enthalpies.", "The density takes Pu's mass number as 244.", "A label such as Rb1 counts that element's sites, in the structure's order.", "The formation energy is relative to bcc Rb, uranium's fitted energy, Pu's fitted energy and O₂'s fitted energy.", "Our list of phases has no other structure of this formula, so none was compared.", "The moments on uranium and plutonium are the spins alone, without the orbital moment, which opposes the spin and is usually as large or larger. The real moments on uranium and plutonium, and their order, may be quite different, or they may vanish.", "Uranium and plutonium have no stable isotopes, so this crystal is radioactive.", "Its gap is called direct or indirect in the zone of the magnetic cell, which is twice as large as the crystal's primitive cell and folds its bands.", "The formation energy isn't corrected for spin–orbit coupling.", "In our tests on UO₂, CeO₂ and CeF₃, the gap in r²SCAN+U was about 1 to 3 eV too narrow (against the measured gaps in Chen and Kaltsoyannis, J. Phys. Chem. C 126, 11426, 2022; Lukens et al., Chemical Science, 2023; and Itoh et al., Journal of Luminescence, 2009).", "With spin–orbit coupling a gap in r²SCAN+U is usually too narrow, so it needn't be nearer the real one than the gap without.", "r²SCAN+U can choose the wrong magnetic order, or give one to a crystal that really has none.", "With a U, an order of the f orbitals can distort a crystal far more than it really does."], "caution": "Some of these results are doubtful; see the notes after them.", "values": {"formation_energy_eV_per_atom": -3.044, "energy_above_hull_meV_per_atom": 43, "band_gap_eV": 1.47, "gap_is_direct": true, "least_direct_gap_eV": 1.47, "density_g_per_cm3": 7.58, "volume_Å3_per_atom": 16.37, "magnetic_order": "antiferromagnetic", "kind_of_order_is_decided_in_this_method": false, "net_moment_μB_per_formula_unit": 0.0, "band_gap_with_spin_orbit_eV": 1.21, "dimensions_of_bonding": 3, "is_polar": false, "nearest_neighbours_Å": {"U–O": 2.07, "Pu–O": 2.21, "Rb–O": 3.05}, "neighbours": {"Rb1, Rb2 and Rb3": "12 O at 3.05 to 3.10 Å [RbO₁₂ cuboctahedron]", "U1": "6 O (3 at 2.12 and 3 at 2.22 Å) [UO₆ octahedron]", "U2": "6 O (3 at 2.07 and 3 at 2.12 Å) [UO₆ octahedron]", "Pu": "6 O (3 at 2.21 and 3 at 2.28 Å) [PuO₆ octahedron]", "O1": "2 U at 2.12 and 2.22 Å (180° apart) and 4 Rb (2 at 3.06 and 2 at 3.08 Å)", "O2 and O3": "1 U at 2.07 to 2.12 Å, 1 Pu at 2.21 to 2.28 Å and 4 Rb at 3.05 to 3.10 Å"}, "shortest_distances_of_other_pairs_Å": {"Rb–Pu": 3.75, "Rb–U": 3.75}, "lowest_mixture_of_other_formulas": [{"formula": "Rb2UO4", "space_group": "I4/mmm", "share_of_atoms": 0.467, "formation_energy_eV_per_atom": -2.81, "structure_is_from": "the Materials Project"}, {"formula": "RbUO3", "space_group": "Pm-3m", "share_of_atoms": 0.333, "formation_energy_eV_per_atom": -3.158, "structure_is_from": "the Materials Project"}, {"formula": "PuO2", "space_group": "Fm-3m", "share_of_atoms": 0.2, "formation_energy_eV_per_atom": -3.613, "structure_is_from": "the Materials Project"}], "energy_above_that_mixture_meV_per_atom": 43}, "structure": {"cell": {"a": 6.129, "c": 7.546}, "sites": [["Rb", "1a", 0, 0, 0], ["Rb", "1b", "1/3", "2/3", 0.3306], ["Rb", "1c", "2/3", "1/3", 0.6646], ["U", "1a", 0, 0, 0.4976], ["U", "1b", "1/3", "2/3", 0.8309], ["Pu", "1c", "2/3", "1/3", 0.1673], ["O", "3d", 0.1703, 0.8297, 0.6689], ["O", "3d", 0.4937, 0.5063, 0.9877], ["O", "3d", 0.8361, 0.1639, 0.3377]], "relaxed_in": "r²SCAN+U (U = 1 eV on uranium and 1 eV on Pu)", "before_relaxation": {"source": "a calculated one from the Alexandria database", "space_group": "P-3m1", "cell": {"a": 6.16, "c": 7.544}, "sites": [["Rb", "1a", 0, 0, 0], ["Rb", "2d", "1/3", "2/3", 0.3349], ["U", "2d", "1/3", "2/3", 0.8324], ["Pu", "1b", 0, 0, 0.5], ["O", "3e", 0.5, 0, 0], ["O", "6i", 0.1715, 0.8285, 0.673]]}}, "notes_on_the_results": {"notes": ["The crystal's structure is within 0.1 Å of space group P-3m1.", "The crystal's relaxation began in space group P-3m1 with 15 atoms in the primitive cell, and didn't keep that symmetry.", "Through its 6 O, each U shares corners with 3 U (U–O–U 180°) and 3 Pu. Through its 6 O, Pu shares corners with 6 U. That count leaves out Rb.", "The magnetic order is undecided, since the lowest states are too close to rank with confidence.", "Occupations of the f shells' natural orbitals, out of 1 for each spin, with U = 1 eV on Pu and 1 eV on uranium: U1, majority 1.00, 0.22 × 3, 0.08 × 3 and minority 0.17, 0.16 × 2, 0.09, 0.08 × 2, 0.00; U2, majority 0.28, 0.27 × 2, 0.15, 0.14 × 2, 0.00 and minority 0.28 × 3, 0.14, 0.13 × 2, 0.00; Pu, majority 0.99 × 2, 0.98 × 2, 0.16 × 2, 0.11 and minority 0.11 × 2, 0.10, 0.04 × 3, 0.00. These 5f orbitals are found without spin–orbit coupling, which would mix them, so the real states are combinations of them.", "The electrons with a U may settle in several states, and this is the lowest that a search found in this cell. The orbitals with a U have less symmetry than the starting structure, and the atoms were free to follow."]}, "run_times": {"relaxation_and_ground_state": ["The learned potential PET-OMat, first guess at the structure, which DFT may not use (15 atoms): 9 s on 4 vCPUs (Intel Xeon).", "r²SCAN+U single point, 13 runs (spin-polarised): from 35 s (15 atoms, 4×4×4 k-mesh, light settings) to 3.1 min (15 atoms, 144 k-points) on 4 vCPUs (Intel Xeon), summing to 20 min.", "r²SCAN+U single point, 5 runs (30 atoms, spin-polarised): from 44 s (18 k-points, light settings) to 2.1 min (72 k-points) on 16 vCPUs (Intel Xeon), summing to 6.0 min.", "r²SCAN+U search for the lowest filling of the orbitals, 3 runs (spin-polarised, light settings): from 67 s (30 atoms, 9 k-points) to 3.9 min (15 atoms, 18 k-points) on 4 vCPUs (Intel Xeon), summing to 8.4 min.", "r²SCAN+U relaxation, 2 runs (15 atoms, spin-polarised): 32 s (36 k-points, 5 steps) and 2.1 min (100 k-points, 9 steps) on 16 vCPUs (Intel Xeon).", "r²SCAN+U single point with band energies, 3 runs (30 atoms, spin-polarised): from 77 s (36 k-points, bands at 10 k-points) to 1.9 min (72 k-points, bands at 12 k-points) on 16 vCPUs (Intel Xeon), summing to 4.9 min.", "r²SCAN+U+SOC single point with band energies, 2 runs (30 atoms, 36 k-points): 10 min (bands at 10 k-points) and 59 min (with a search for the band edges over many further k-points) on 16 vCPUs (Intel Xeon).", "Together these used 24 vCPU-hours."]}}